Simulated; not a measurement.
{"title": "On β-ZrF₄(-111), one Zr atom takes 1 HCOO in exchange for the surface's halide", "sort": "ligand exchange", "process": "A model of a step in thermal atomic layer etching. Materials and reagents are varied systematically, so this pair needn't be a known or workable etch.", "surface": "β-ZrF₄(-111). The reacting atom is one of the top Zr atoms, chosen for its low coordination. It starts with 6 F as neighbours, of which 1 F is terminal.", "notation": "Each energy is that of its equation's right side less the left, so it's negative where energy is released. What isn't in square brackets is a gas.", "series": [{"series": "On fluorides and fluorinated surfaces, a metal atom takes 1 HCOO in exchange for the surface's halide", "what_changes": "the surface", "here": "β-ZrF₄(-111)"}, {"series": "On surfaces of ZrF₄, a metal atom takes 1 HCOO in exchange for the surface's halide", "what_changes": "the face or the site", "here": "β-ZrF₄(-111)"}, {"series": "On β-ZrF₄(-111), one Zr atom takes 1 of an anionic ligand in exchange for the surface's halide", "what_changes": "the ligand", "here": "HCOO"}, {"series": "On β-ZrF₄(-111), one Zr atom takes one HCOO after another", "what_changes": "their number", "here": 1}], "method": {"slab": "The slab was cut from the crystal, at r²SCAN+rVV10's lattice, as a stoichiometric and nonpolar one whose ending the learned potential PET-MAD chose. Both its sides were relaxed in r²SCAN+rVV10 before its lowest atoms were held. For this record DFT relaxed all but the 40 held atoms of the slab's 135 (Zr₂₇F₁₀₈), in a periodic cell of 12.59 by 15.35 Å at 112° (1.80 nm²) that is 30 Å high.", "dft": "Plane-wave PAW DFT in our DFT code, with a cutoff of 570 eV (around which the plane waves fade out), the Γ point alone, Gaussian smearing of 0.02 eV and a dipole correction. Each gas is one molecule in a box, at the same cutoff. Structures were converged on r²SCAN+rVV10's own forces, to 0.03 eV/Å unless a doubt says otherwise, by our optimiser, in which a learned potential only chooses the next point. Each energy is then a single point with a search for lower electronic states, magnetic ones included. The values in HSE06-D3(BJ), rev-vdW-DF2, RPBE and ωB97M-V are such single points on r²SCAN+rVV10's structures, and not those methods' own minima or saddles. RPBE has no dispersion term, so can put a state that dispersion binds, as it does a large adsorbed molecule, far too high.", "search": "Each changed surface was searched with the potential PET-MAD-S 1.6, learned from r²SCAN without spin, with D3(BJ) added, in 144 to 480 relaxations from random starts, short hot dynamics, ligands placed anew and hops of anions. Only forms in which every ligand is whole and bonded to the reacting atom, and no other metal atom has moved by over 1.6 Å, were counted. Those counts include a deeper search, from new starts and with more moves of anions, for the surface without its Zr atom and 4 F. The vacancy was also searched without the limit on moves, which gained 0.1 eV at most. More starts were then made from these states' forms and their relatives' (with other ligands, or more or fewer, on this slab or a like one), and most were first relaxed and ranked with a second learned potential. Such a start led DFT to the given form of [the surface with 1 HCOO on its Zr atom and 1 F fewer]. This record's counts and times leave out that ranking, and the starts that weren't kept. Molecules' shapes and spins were searched with the learned potential OrbMol-v2. DFT relaxed the lowest one or few of each, and its own lowest is given. A lower form may exist.", "crystal": "The bulk crystal is ZrF₄ in the space group C2/c, relaxed in r²SCAN+rVV10, with a 3×3×4 mesh of k-points."}, "known_errors": ["This sort missed our check against the temperatures at which chlorosilanes and TiCl₄ begin to etch fluoride powders, which tests only an order. Over 17 cases, the energy of an atom's whole removal from one flat face in r²SCAN+rVV10 put 28 of 38 like pairs (74%) in the measured order, where the mark was 75% and chance gives 50%. Those cases rest on seven slabs, and no other ligand or sort of surface was tested.", "A search with twice the effort and another seed led DFT to a form of one of the changed surfaces over 0.1 eV lower in 11 of 46 repeated cases (by up to 1.33 eV). Those repeats were made without any deeper search. On halides, slabs with 1.5 to 2.1 times the atoms changed 12 cases' energies by 0.076 eV on average (2.1% of their mean size), and by at most 0.22. VASP, on the same structures and where it found the same total moments, changed 26 cases' energies by 0.035 eV on average (1.3% of their mean size), and by at most 0.18. A finer k-mesh changed 24 cases' energies by 0.007 eV on average (0.2% of their mean size), and by at most 0.08.", "With two or more ligands on the atom, one search alone can miss a far lower form. ", "Molecules and crystals passed our check of the changes between like cases, against measured or tabulated enthalpies, which include the vibrations that these energies lack. r²SCAN+rVV10's mean errors, with their shares of the enthalpies' mean size, were 0.17 eV (5%) for 19 sublimations of halides, 0.10 eV (9%) for 13 gaseous dimers and adducts, 0.31 eV (33%) for 9 gas reactions that each exchange two to four F for Cl (half of it from InF₃ alone) and 0.33 eV (35%) for 4 reactions that form gaseous acetylacetonates. In the first two groups its values mostly lie above the enthalpies. On r²SCAN+rVV10's structures the four shares were 4, 8, 50 and 52% in HSE06-D3(BJ); 11, 10, 39 and 46% in rev-vdW-DF2; 43, 42, 41 and 53% in RPBE; 4, 5, 35 and 24% in ωB97M-V.", "Energies are electronic ones, extrapolated to no smearing, with no zero-point, thermal or entropy terms and no spin–orbit coupling. They hold for this slab and coverage, and the slab's size wasn't varied for this case.", "These are differences between minima. No barrier was calculated, nor any decomposition of the ligands, and each gas is the one written molecule, though some would condense or form larger ones."], "values": [{"quantity": "energy to take up the last ligand from its acid", "definition": "[the starting surface] + HCOOH → [the surface with 1 HCOO on its Zr atom and 1 F fewer] + HF", "eV": {"r²SCAN+rVV10": 0.0, "HSE06-D3(BJ)": 0.05, "rev-vdW-DF2": 0.13, "RPBE": 0.67, "ωB97M-V": -0.03}, "agreement": "The 4 methods with dispersion lie on both sides of zero, and span 0.16 eV."}, {"quantity": "energy for the atom to leave with its ligands", "definition": "[the surface with 1 HCOO on its Zr atom and 1 F fewer] → [the surface without its Zr atom and 4 F] + ZrF₃(HCOO)", "eV": {"r²SCAN+rVV10": 2.96, "HSE06-D3(BJ)": 2.6, "rev-vdW-DF2": 2.18, "RPBE": 0.29, "ωB97M-V": 2.98}, "agreement": "The 4 methods with dispersion agree on the sign, and span 0.80 eV, or 27% of r²SCAN+rVV10's value. RPBE, without dispersion, has the same sign as r²SCAN+rVV10."}, {"quantity": "energy for the atom to leave as its plain halide", "definition": "[the starting surface] → [the surface without its Zr atom and 4 F] + ZrF₄", "eV": {"r²SCAN+rVV10": 2.75, "HSE06-D3(BJ)": 2.41, "rev-vdW-DF2": 2.02, "RPBE": 0.52, "ωB97M-V": 2.74}, "agreement": "The 4 methods with dispersion agree on the sign, and span 0.73 eV, or 27% of r²SCAN+rVV10's value. RPBE, without dispersion, has the same sign as r²SCAN+rVV10."}, {"quantity": "energy of the whole removal from this site", "definition": "[the starting surface] + HCOOH → [the surface without its Zr atom and 4 F] + ZrF₃(HCOO) + HF", "eV": {"r²SCAN+rVV10": 2.96, "HSE06-D3(BJ)": 2.65, "rev-vdW-DF2": 2.31, "RPBE": 0.96, "ωB97M-V": 2.95}, "agreement": "The 4 methods with dispersion agree on the sign, and span 0.65 eV, or 22% of r²SCAN+rVV10's value. RPBE, without dispersion, has the same sign as r²SCAN+rVV10."}, {"quantity": "energy of the whole removal from the bulk crystal", "definition": "[one Zr atom's share of the bulk crystal] + HCOOH → ZrF₃(HCOO) + HF", "eV": {"r²SCAN+rVV10": 2.8, "HSE06-D3(BJ)": 2.52, "rev-vdW-DF2": 2.18, "RPBE": 0.81, "ωB97M-V": 2.83}, "agreement": "The 4 methods with dispersion agree on the sign, and span 0.65 eV, or 23% of r²SCAN+rVV10's value. RPBE, without dispersion, has the same sign as r²SCAN+rVV10."}], "states": {"about": "All of these are r²SCAN+rVV10's, unless a key names another method. An atom's number is its place in the cell, and a bonded neighbour is any atom within about 1.3 times the sum of the covalent radii. A slab's gap and edges are those of the whole thin slab at its k-points, surface states and underside included, so they aren't the material's own. Where a molecule has no bound empty level, its LUMO is a state of its box. The dipole is the whole cell's, and is positive where its positive end is on top. Numbers differ from state to state. Positions are those of the reacting atom, its ligands and their bonded neighbours, or of the atoms around a vacancy, with the vacuum along +z.", "each": [{"state": "the starting surface", "formula": "Zr₂₇F₁₀₈", "bonded_neighbours_Å": {"Zr17": "F112 1.88, F49 1.99, F70 2.06, F61 2.09, F73 2.10, F77 2.11"}, "bonds_that_tie_it_to_the_surface_Å": {"Zr17": [1.99, 2.06, 2.09, 2.1, 2.11]}, "bader_charges_e": {"Zr17": 2.89}, "gap_eV": {"r²SCAN+rVV10": 5.53, "HSE06-D3(BJ)": 7.02}, "band_edges_from_the_vacuum_eV": {"r²SCAN+rVV10": {"highest_filled": -10.1, "lowest_empty": -4.57}, "HSE06-D3(BJ)": {"highest_filled": -11.23, "lowest_empty": -4.21}}, "dipole_e_Å": 0.5, "positions_Å": "Zr17 1.14 2.70 14.74; F49 -0.49 1.56 14.67; F61 -0.09 4.36 14.44; F70 2.49 1.14 14.52; F73 2.74 4.02 14.41; F77 0.91 2.79 12.64; F112 1.22 2.90 16.60"}, {"state": "the surface with 1 HCOO on its Zr atom and 1 F fewer", "formula": "Zr₂₇CHO₂F₁₀₇", "other_starts_relaxed_by_dft_lie_higher_by_eV": [0.06, 0.09, 0.1, 0.15], "bonded_neighbours_Å": {"Zr17": "F112 1.87, F49 2.07, F77 2.12, F70 2.13, F61 2.19, F73 2.19, O135 2.23"}, "bonds_that_tie_it_to_the_surface_Å": {"Zr17": [2.07, 2.12, 2.13, 2.19, 2.19]}, "ligands'_bonds_to_metal_atoms_Å": ["HCOO: O135–Zr17 2.23, O137–Zr20 2.08"], "rise_from_its_starting_place_Å": 0.11, "bader_charges_e": {"Zr17": 2.88, "O135": -1.22, "O137": -1.27, "sum over the ligands": -0.65}, "gap_eV": {"r²SCAN+rVV10": 4.97, "HSE06-D3(BJ)": 6.3}, "band_edges_from_the_vacuum_eV": {"r²SCAN+rVV10": {"highest_filled": -9.38, "lowest_empty": -4.4}, "HSE06-D3(BJ)": {"highest_filled": -10.33, "lowest_empty": -4.03}}, "dipole_e_Å": 0.65, "positions_Å": "Zr17 1.09 2.54 14.85; Zr20 0.58 -1.49 12.52; F49 -0.77 1.64 14.63; F61 -0.15 4.28 14.39; F70 2.78 1.31 14.45; F73 2.69 3.96 14.40; F77 0.86 2.66 12.74; F112 1.11 3.35 16.54; O135 1.04 0.69 16.10; C136 0.99 -0.48 15.68; O137 0.91 -0.80 14.45; H138 1.01 -1.30 16.41"}, {"state": "HCOOH", "formula": "CH₂O₂", "bonded_neighbours_Å": {"H1": "O2 0.97"}, "bader_charges_e": {"H1": 0.59, "O4": -1.21}}, {"state": "HF", "formula": "HF", "bonded_neighbours_Å": {"H1": "F2 0.92"}, "bader_charges_e": {"H1": 0.72, "F2": -0.72}}, {"state": "the surface without its Zr atom and 4 F", "formula": "Zr₂₆F₁₀₄", "other_starts_relaxed_by_dft_lie_higher_by_eV": [0.15, 0.15, 0.18, 0.33], "bonded_neighbours_Å": {"F58": "Zr11 1.89", "F73": "Zr9 2.07, Zr12 2.27", "F67": "Zr14 1.88", "F107": "Zr10 1.88", "Zr11": "F58 1.89, F71 2.02, F105 2.02, F70 2.05, F44 2.08, F59 2.09", "Zr10": "F107 1.88, F55 2.07, F75 2.08, F56 2.09, F57 2.11, F52 2.13, F110 2.28", "Zr5": "F113 1.87, F95 1.99, F102 2.05, F40 2.07, F38 2.07, F94 2.14", "Zr12": "8 F at 2.07 to 2.27"}, "gap_eV": {"r²SCAN+rVV10": 5.57, "HSE06-D3(BJ)": 7.06}, "dipole_e_Å": 0.59, "positions_Å": "Zr5 -2.68 0.66 13.76; Zr10 4.08 5.87 13.94; Zr11 -1.80 5.21 13.11; Zr12 3.36 3.15 10.77; F58 -1.34 3.99 14.48; F67 3.82 1.12 14.95; F73 1.38 3.25 11.87; F107 3.25 5.22 15.50"}, {"state": "ZrF₃(HCOO)", "formula": "ZrCHO₂F₃", "bonded_neighbours_Å": {"Zr1": "F4 1.89, F2 1.89, F3 1.90, O5 2.20, O7 2.25, C6 2.57"}, "bader_charges_e": {"Zr1": 2.74, "F2": -0.68, "F3": -0.69, "F4": -0.68, "O5": -1.24, "O7": -1.24}, "homo_lumo_gap_eV": {"r²SCAN+rVV10": 6.07, "HSE06-D3(BJ)": 7.46}, "positions_Å": "Zr1 8.88 9.13 7.71; F2 8.19 10.62 6.76; F3 9.30 9.86 9.42; F4 10.55 8.53 7.06; O5 7.53 7.74 8.75; C6 7.18 7.20 7.66; O7 7.66 7.62 6.57; H8 6.46 6.38 7.67"}, {"state": "ZrF₄", "formula": "ZrF₄", "bonded_neighbours_Å": {"Zr1": "F5 1.90, F3 1.90, F2 1.90, F4 1.90"}, "bader_charges_e": {"Zr1": 2.75, "F5": -0.69}}]}, "run_times": ["r²SCAN+rVV10 relaxation in our DFT code, with the learned potential PET-MAD choosing the steps, 16 runs (130 to 138 atoms): 48 to 412 s each on 16 vCPUs (AMD EPYC, Intel Xeon, Intel Xeon 6975P-C).", "r²SCAN+rVV10 single point in our DFT code, with a search for lower electronic states, 16 runs (130 to 138 atoms): 89 to 430 s each on 16 vCPUs (AMD EPYC, AMD EPYC 9755, Intel Xeon).", "search for low forms with the learned potential PET-MAD and D3(BJ), 5 runs (130 to 138 atoms): 2,089 to 3,389 s each on 16 vCPUs (AMD EPYC, Intel Xeon).", "search for low forms with the learned potential PET-MAD and D3(BJ) (135 atoms): 2,997 s on 32 vCPUs (AMD EPYC).", "rev-vdW-DF2 single point in our DFT code, with a search for lower electronic states, 4 runs (130 to 138 atoms): 48 to 156 s each on 16 vCPUs (AMD EPYC, AMD EPYC 9755).", "RPBE single point in our DFT code, with a search for lower electronic states, 4 runs (130 to 138 atoms): 39 to 95 s each on 16 vCPUs (AMD EPYC, AMD EPYC 9755).", "HSE06-D3(BJ) single point in our DFT code, with a search for lower electronic states, 3 runs (130 to 135 atoms): 20 to 23 s each on one H200.", "ωB97M-V single point in our DFT code, with a search for lower electronic states, 2 runs (135 to 138 atoms): 58 to 72 s each on one H100.", "HSE06-D3(BJ) single point in our DFT code, with a search for lower electronic states (138 atoms): 26 s on one H100.", "search for a molecule's low forms with the learned potential OrbMol-v2, 4 runs (2 to 8 atoms): 11 to 20 s each on 8 vCPUs (AMD EPYC, Intel Xeon).", "r²SCAN+rVV10 relaxation of a molecule in our DFT code, with the learned potential OrbMol-v2 choosing the steps, 4 runs (2 to 8 atoms): 12 to 23 s each on 16 vCPUs (AMD EPYC).", "r²SCAN+rVV10 single point of a molecule in our DFT code, with a search for lower electronic states, 4 runs (2 to 8 atoms): 32 to 150 s each on 8 vCPUs (AMD EPYC, Intel Xeon).", "rev-vdW-DF2 single point of a molecule in our DFT code, with a search for lower electronic states, 4 runs (2 to 8 atoms): 18 to 57 s each on 8 vCPUs (AMD EPYC, Intel Xeon).", "RPBE single point of a molecule in our DFT code, with a search for lower electronic states, 4 runs (2 to 8 atoms): 9 to 31 s each on 8 vCPUs (AMD EPYC, Intel Xeon).", "HSE06-D3(BJ) single point of a molecule in our DFT code, with a search for lower electronic states, 2 runs (2 to 5 atoms): 19 to 28 s each on 8 vCPUs (AMD EPYC).", "ωB97M-V single point of a molecule in our DFT code, with a search for lower electronic states, 2 runs (2 to 5 atoms): 66 to 72 s each on 8 vCPUs (AMD EPYC).", "ωB97M-V single point in our DFT code, with a search for lower electronic states, 2 runs (130 atoms): 57 to 63 s each on one H200.", "HSE06-D3(BJ) single point of a molecule in our DFT code, with a search for lower electronic states (8 atoms): 54 s on 16 vCPUs (Intel Xeon).", "ωB97M-V single point of a molecule in our DFT code, with a search for lower electronic states (8 atoms): 166 s on 16 vCPUs (Intel Xeon).", "HSE06-D3(BJ) single point of a molecule in our DFT code, with a search for lower electronic states (5 atoms): 12 s on one H200.", "ωB97M-V single point of a molecule in our DFT code, with a search for lower electronic states (5 atoms): 14 s on one H200.", "r²SCAN+rVV10 single point of the bulk crystal in our DFT code, with a search for lower electronic states (30 atoms): 18 s on 16 vCPUs (AMD EPYC).", "rev-vdW-DF2 single point of the bulk crystal in our DFT code, with a search for lower electronic states (30 atoms): 11 s on 16 vCPUs (AMD EPYC).", "RPBE single point of the bulk crystal in our DFT code, with a search for lower electronic states (30 atoms): 10 s on 16 vCPUs (AMD EPYC).", "HSE06-D3(BJ) single point of the bulk crystal in our DFT code, with a search for lower electronic states (30 atoms): 23 s on one H200.", "ωB97M-V single point of the bulk crystal in our DFT code, with a search for lower electronic states (30 atoms): 36 s on one H200."]}